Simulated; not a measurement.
{"formula": "LaCo2As2", "space_group": "P4/nmm", "property": "magnetic ground state among collinear orders", "method": {"name": "r²SCAN", "program": "dft", "known_error": "On metals of V to Ni other than oxides and halides in our tests, it told rightly whether a magnet has a net moment or is an antiferromagnet in 82 of 96, made strong magnets' net moments 14% too large on average, and gave moments to 13 of 22 that have no magnetic order. Its competing phases and elements may have used any of our builds. Put on one zero, their energies agreed within 0.13 meV per atom in nine of ten, but about one magnetic run in fifty ended in another state."}, "notes": ["The moments are spins alone, and a site's is that within a sphere whose radius is about 0.4 of its atom's shortest bond.", "A label such as Co1 counts that element's sites, in the structure's order.", "Moments that are too large can reverse the polarisation's sign, as they do in iron.", "r²SCAN puts the magnetic metals Cr, Fe and Co too low in energy beside many of their compounds, so one that has been made can seem unstable, most of all where that element is among its competing phases.", "In our tests r²SCAN made most magnetic metals' net moments too large, a few by over half. A weak moment can be several times too large, and even a large one may not be real."], "caution": "Some of these results are doubtful; see the notes after them.", "values": {"magnetic_order": "ferromagnetic", "kind_of_order_is_decided_in_this_method": false, "net_moment_μB_per_formula_unit": 0.98, "magnetisation_T": 0.14, "site_moments_μB": {"Co1": 1.13, "Co2": -0.1}, "spin_polarisation_at_fermi_level_percent": -5, "list_of_orders": [{"order": "spins opposed in none of the Co1–Co1 pairs at 2.98 Å, none at 4.21 Å and all at 9.41 Å", "energy_meV_per_magnetic_atom": -2.2}, {"order": "parallel spins", "energy_meV_per_magnetic_atom": 0}, {"order": "spins opposed in half of the Co1–Co1 pairs at 2.98 Å, all at 4.21 Å and all at 9.41 Å", "energy_meV_per_magnetic_atom": 23}, {"order": "spins opposed in half of the Co1–Co1 pairs at 2.98 Å, all at 4.21 Å and none at 9.41 Å", "energy_meV_per_magnetic_atom": 26}, {"order": "spins opposed in all of the Co1–Co1 pairs at 2.98 Å, none at 4.21 Å and all at 9.41 Å", "energy_meV_per_magnetic_atom": 97}]}, "measured": ["Measured on La(CoAs)2 (I4/mmm): net moment 0.176 μB/atom (with 1.98 Co atoms per formula unit, at 10 K, from the magnetisation in a field, on a polycrystal).", "Measured on La(CoAs)2 (I4/mmm): saturation moment per atom 0.2 μB (single crystal, 2 K, magnetization against field)."], "structure": {"origin_choice": 2, "cell": {"a": 4.212, "c": 9.411}, "sites": [["La", "2c", 0.25, 0.25, 0.2511], ["Co", "2a", 0.75, 0.25, 0], ["Co", "2c", 0.25, 0.25, 0.6111], ["As", "2b", 0.75, 0.25, 0.5], ["As", "2c", 0.25, 0.25, 0.8705]], "relaxed_in": "r²SCAN", "starting_structure": "a calculated one from the Open Quantum Materials Database"}, "ground_state": {"method": "r²SCAN", "program": "dft", "energy_above_hull_meV_per_atom": 85}, "notes_on_the_results": {"notes": ["By their coarse meshes of k-points, the list's energies can be several meV off.", "The polarisation is averaged over about 0.1 eV, and is negative since it favours the minority spin.", "Another structure of this formula, one from the Materials Project in space group I4/mmm, lies 26 meV per atom below the crystal.", "The magnetic order is undecided, since the lowest states are too close to rank with confidence. One of them has opposed spins and no net moment, and the values are for another.", "This is the lowest state found from ten collinear starts. The list's distances and energies, per magnetic atom, are from rougher runs with fewer k-points, on the structure relaxed from parallel spins. With the full k-points, and relaxed only where that promised a gain, the best other state lies 1.2 meV per magnetic atom higher. The list leaves out further states, from +32 up. The atoms that count as magnetic here are half of the Co."]}}